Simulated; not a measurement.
{"formula": "Ca3BCNBr2", "space_group": "Pnma", "property": "orbital make-up of the electronic states", "method": {"name": "r²SCAN, with Löwdin's projections of the states", "program": "our DFT code", "known_error": "In our tests on 61 crystals, our DFT code and VASP agreed within 0.05 eV on a centre and 1 point on a share nine times in ten, but another choice of orbitals often changes a share by 10 to 60% of itself, and typically moves a centre by 0.1 eV, or by 0.3 for an early metal's d and 0.7 for a metal's p."}, "notes": ["Our DFT code projects the states on free atoms' orbitals, made orthogonal by Löwdin's method, and our own script averages over energy, so counts and shares are approximate.", "A shell's centre is the mean energy of the middle 80% of its filled states, over all its element's atoms, and its marks are the means around their 10% and 90% points. Its count includes its share of the bonds, so a formally empty shell has one too.", "Energies are from the valence-band top, and states are counted down to −12 eV. A shell may have gaps between its marks, so its centre is a mean and needn't be a level. Weight in a distant band can pull a mark far out, and the centre too.", "The shares of the highest filled and the lowest empty state are means over any states that are degenerate with them. Those within 0.3 eV can differ, since a flatter band nearby can outweigh that state.", "The rest of the states lies in shells that aren't named, such as most elements' outer s, or in no orbital, as between the atoms. Most metals' empty p shells aren't projected on, so their neighbours' counts and shares take in part of that weight.", "The empty d shell of Ca is projected on for the shares, and not for the counts.", "The d shell of Ca is wide enough to take in part of the neighbours' states, so its weight in the filled states can be too high.", "These states are calculated without spin–orbit coupling, which would split Br 4p.", "The remaining notes are on the crystal's structure and ground state.", "The gap in r²SCAN is typically 20 to 30% too narrow, by our tests."], "caution": "Some of these results are doubtful; see the notes after them.", "values": {"filled_shells": {"B 2p": {"electrons_per_atom": 2.1, "centre_eV": -4.08, "lower_mark_eV": -10.4, "upper_mark_eV": -2.0}, "C 2p": {"electrons_per_atom": 4.0, "centre_eV": -1.26, "lower_mark_eV": -3.2, "upper_mark_eV": -0.1}, "N 2p": {"electrons_per_atom": 4.5, "centre_eV": -2.67, "lower_mark_eV": -4.4, "upper_mark_eV": -0.3}, "Br 4p": {"electrons_per_atom": 5.7, "centre_eV": -3.92, "lower_mark_eV": -5.0, "upper_mark_eV": -2.7}}, "shares_within_0.3_eV_of_the_valence_band_top_percent": {"C 2p": 51, "N 2p": 25, "Ca 3d": 17, "B 2p": 3, "Br 4p": 1, "the rest": 4}, "shares_within_0.3_eV_of_the_conduction_band_bottom_percent": {"Ca 3d": 75, "B 2p": 9, "N 2p": 5, "C 2p": 2, "Br 4p": 1, "the rest": 7}, "shares_of_the_highest_filled_state_percent": {"C 2p": 51, "N 2p": 21, "Ca 3d": 20, "B 2p": 4, "Br 4p": 3, "the rest": 1}, "shares_of_the_lowest_empty_state_percent": {"Ca 3d": 88, "B 2p": 1, "C 2p": 1, "the rest": 9}}, "structure": {"cell": {"a": 14.505, "b": 3.899, "c": 11.354}, "sites": [["Ca", "4c", 0.1039, 0.25, 0.1452], ["Ca", "4c", 0.3062, 0.25, 0.2961], ["Ca", "4c", 0.3564, 0.25, 0.9302], ["B", "4c", 0.2578, 0.25, 0.5963], ["C", "4c", 0.2951, 0.25, 0.715], ["N", "4c", 0.2287, 0.25, 0.4828], ["Br", "4c", 0.0606, 0.25, 0.8952], ["Br", "4c", 0.4884, 0.25, 0.1377]], "relaxed_in": "r²SCAN", "starting_structure": "a calculated one from the Materials Project"}, "ground_state": {"method": "r²SCAN", "program": "our DFT code", "energy_above_hull_meV_per_atom": 0, "magnetic_order": "none"}, "notes_on_the_results": {"notes": ["What a shell has below the lowest energy that is counted, as in the 2s bands of N, O and F, is left out, so its count can be short. That limit may run through a band here, so the marks and centres of B 2p may depend on it."]}, "run_times": {"this_property": ["Our DFT code, r²SCAN single point with density of states, 2 runs (32 atoms, 63 k-points, 280-point k-mesh for the density of states): 2.2 to 2.3 min each on 16 vCPUs (Intel Xeon).", "Of these, the runs added for the analysis of the shells (methods run: r²SCAN) used 35 vCPU-minutes.", "Of these, the runs added for the analysis of the band edges (methods run: r²SCAN) used 37 vCPU-minutes.", "A calculation may also rest on runs that weren't added for it."]}}